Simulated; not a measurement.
{"formula": "Mg2Si", "space_group": "Fm-3m", "property": "point defect", "of": {"defect": "Gd on Mg's site"}, "method": {"name": "HSE06 supercell at one k-point, with the atoms relaxed from where r²SCAN left them after a search in PBEsol, and corrected for its size, with r²SCAN's changes of energy in a larger supercell of 108 atoms, with the 4f electrons of Gd held in the core, as many as Gd³⁺ has", "program": "VASP 6.6.1, with our DFT code for the band gap and the permittivities, and pydefect 0.10.1 for the correction", "known_error": "This sort of defect wasn't checked systematically, but donors' levels deeper than 0.1 eV were 0.3 eV from measured ones on average, and anion vacancies' 0.5 eV; any level at which the 4f shell of Gd gains or loses an electron is missing, and so is any charge that needs one; those tests had no larger supercell and no relaxation in the hybrid."}, "notes": ["The 4f electrons of Gd are held in the core, so any band edge, level or trapping that they would bring is left out.", "A DX centre isn't ruled out, since the search has missed that deep state of charge −1 in other such donors. Only the nearest neighbours are listed, so longer bonds may be left out.", "A shallow level's depth isn't the hybrid's own, since the model takes its mass and permittivity from the study in r²SCAN."], "caution": "The crystal's structure or ground state is in some doubt; see the notes after the results.", "structure": {"cell": {"a": 6.338}, "sites": [["Mg", "8c", 0.25, 0.25, 0.25], ["Si", "4a", 0, 0, 0]], "relaxed_in": "r²SCAN", "starting_structure": "a measured one from the Crystallography Open Database"}, "values": {"host_band_gap_eV": 0.56, "stable_charges": [1, 0], "further_charges_may_be_stable": true, "transition_levels": [{"charges": "+1/0", "above_valence_band_eV": 0.56, "below_conduction_band_eV": 0.0, "kind": "shallow donor"}]}, "ground_state": {"method": "r²SCAN", "program": "our DFT code", "energy_above_hull_meV_per_atom": 0, "magnetic_order": "none"}, "notes_on_the_results": {"notes": ["Charges from +1 to −3 were calculated, in a supercell of 48 atoms whose images lie 11.0 Å apart. There, at one mean-value k-point, away from Γ, VASP relaxed 18 defect structures with PBEsol, and then, with r²SCAN, the best at each charge that the defect held. A relaxation stops, often at its first step in the second functional, once it is predicted to gain under 4 meV more in the first or 8 meV in the second, and that gain is counted. One that runs out of steps may have up to 50 meV left. The size correction (after Kumagai and Oba) uses a static permittivity of 19.7.", "VASP then relaxed the perfect cell and six of the defect's structures in HSE06, on the same lattice. The perfect cell's atoms hardly moved. The valence-band top is the perfect cell's highest level, moved by r²SCAN's step from its k-point to the true top, and the gap of 0.6 eV is HSE06's by our DFT code.", "With r²SCAN, VASP also relaxed the states that are stable or nearly so in a larger supercell, of 108 atoms whose images lie 14.2 Å apart, and corrected them likewise. That changed their energies by −0.07 eV at +1 and +0.03 eV at 0. HSE06 wasn't run in that cell, and its energies at those charges are given the same changes.", "As the Fermi level rises through the gap, the defect's charge goes from +1 to 0. (+1/0) is shallow: no deeper state of its electron was found, and a hydrogen-like model with a calculated band mass of 0.28 free-electron masses binds it by under 0.01 eV. No negative state was found to be stable in the gap (though the crossing (+1/−1) lies only 0.16 eV inside the conduction band).", "Counting from the valence-band top, the study from r²SCAN's energies, in the same gap, has (+1/0) shallow, under 0.01 eV from the conduction-band bottom by a hydrogen-like model.", "At a charge of +1, it has 4 Si at 2.79 Å and 6 Mg at 3.25 Å, where Mg had 4 Si at 2.74 Å and 6 Mg at 3.17 Å.", "The defect's own relaxation in HSE06 gained 0.00 eV at +1, 0.00 eV at 0, 0.00 eV at −1, 0.01 eV at −2 and 0.00 eV at −3.", "The remaining notes are on the crystal's structure and ground state.", "In r²SCAN, a gap as narrow as this crystal's is often half the real one, or less."]}, "run_times": {"this_property": ["Our DFT code, r²SCAN single point (3 atoms, 5×5×5 k-mesh): 4 s on 4 vCPUs (AMD EPYC).", "Our DFT code, HSE06 single point with band energies (3 atoms, 6×6×6 k-mesh, bands at 1 k-point): 7 s on 16 vCPUs (AMD EPYC).", "Our DFT code, r²SCAN single point with band energies (3 atoms, 7×7×7 k-mesh, bands at 4 k-points): 4 s on 4 vCPUs (AMD EPYC).", "Our DFT code, r²SCAN DFPT Γ-point phonons, permittivity and Born charges with their ground state (3 atoms, 6×6×6 k-mesh, 9×9×9 k-mesh for the density and further k-points of its own for the field's response): 16 s on 4 vCPUs (AMD EPYC).", "pydefect, finite-size charge corrections, 25 runs: 2 to 3 s each on 4 vCPUs (AMD EPYC), summing to 60 s.", "Its runs, timed or not, include those on the perfect crystal, and the semilocal search for the defect's structures."]}}